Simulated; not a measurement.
{"formula": "NbMnRuSn", "space_group": "F-43m", "property": "orbital make-up of the electronic states", "method": {"name": "r²SCAN, with Löwdin's projections of the states", "program": "our DFT code", "known_error": "In our tests on 61 crystals, our DFT code and VASP agreed within 0.05 eV on a centre and 1 point on a share nine times in ten, but another choice of orbitals often changes a share by 10 to 60% of itself, and typically moves a centre by 0.1 eV, or by 0.3 for an early metal's d and 0.7 for a metal's p."}, "notes": ["Our DFT code projects the states on free atoms' orbitals, made orthogonal by Löwdin's method, and our own script averages over energy, so counts and shares are approximate.", "A shell's centre is the mean energy of the middle 80% of its filled states, over all its element's atoms, and its marks are the means around their 10% and 90% points. Its count includes its share of the bonds, so a formally empty shell has one too.", "Energies are from the Fermi level, and states are counted down to −12 eV, or −17 for Nb 4d, Sn 5s and Sn 5p. A shell may have gaps between its marks, so its centre is a mean and needn't be a level. Weight in a distant band can pull a mark far out, and the centre too.", "Densities of states are of both spins, and are converged to about 5%, except beside narrow peaks and in dips. Those at the Fermi level are averaged over about 0.1 eV, so beside a steep edge they take in its tail.", "The rest of the states lies in shells that aren't named, such as most elements' outer s, or in no orbital, as between the atoms. Most metals' empty p shells aren't projected on, so their neighbours' counts and shares take in part of that weight.", "These states are calculated without spin–orbit coupling, which would split Sn 5p.", "The remaining notes are on the crystal's structure and ground state.", "r²SCAN can give a metal moments that are too large, or that the real one lacks, and can choose the wrong order."], "caution": "The crystal's structure or ground state is in some doubt; see the notes after the results.", "structure": {"cell": {"a": 6.374}, "sites": [["Nb", "4a", 0, 0, 0], ["Mn", "4c", 0.25, 0.25, 0.25], ["Ru", "4d", 0.75, 0.75, 0.75], ["Sn", "4b", 0.5, 0.5, 0.5]], "relaxed_in": "r²SCAN", "starting_structure": "a calculated one from the Open Quantum Materials Database"}, "values": {"filled_shells": {"Nb 4d": {"electrons_per_atom": 4.3, "centre_eV": -2.93, "lower_mark_eV": -5.7, "upper_mark_eV": -0.8}, "Mn 3d": {"electrons_per_atom": 5.8, "centre_eV": -2.75, "lower_mark_eV": -4.4, "upper_mark_eV": -0.8}, "Ru 4d": {"electrons_per_atom": 7.5, "centre_eV": -2.96, "lower_mark_eV": -5.0, "upper_mark_eV": -1.3}, "Sn 5s": {"electrons_per_atom": 1.3, "centre_eV": -9.19, "lower_mark_eV": -10.1, "upper_mark_eV": -5.3}, "Sn 5p": {"electrons_per_atom": 3.0, "centre_eV": -4.3, "lower_mark_eV": -6.1, "upper_mark_eV": -1.5}}, "states_at_the_fermi_level_per_eV_per_atom": 0.53, "mean_states_per_eV_per_atom_in_ranges_from_the_fermi_level": {"−1.5 to 0 eV": 0.54, "−0.3 to 0 eV": 0.51, "0 to 0.3 eV": 0.87, "0 to 1.5 eV": 0.93}, "shares_at_the_fermi_level_percent": {"Mn 3d": 34, "Nb 4d": 26, "Ru 4d": 24, "Sn 5p": 5, "Sn 5s": 1, "the rest": 9}, "states_at_the_fermi_level_per_eV_per_atom_of_its_element": {"Nb 4d": 0.56, "Mn 3d": 0.72, "Ru 4d": 0.52, "Sn 5s": 0.024, "Sn 5p": 0.11}}, "ground_state": {"method": "r²SCAN", "program": "our DFT code", "energy_above_hull_meV_per_atom": 83, "magnetic_order": "antiferromagnetic"}, "notes_on_the_results": {"notes": ["Within 1.5 eV of the Fermi level the density of states, per eV and atom and averaged over about 0.1 eV, is highest (1.37) at +1.40 eV. Within 1.5 eV of the Fermi level it is lowest (0.23) at −1.30 eV.", "The remaining notes are on the crystal's structure and ground state.", "In its magnetic order, a distortion strains the crystal by up to 0.4%, which is averaged out in the structure that is given."]}, "run_times": {"this_property": ["Our DFT code, r²SCAN single point with density of states (8 atoms, 384 k-points, 2,475-point k-mesh for the density of states, spin-polarised): 32 s on 16 vCPUs (AMD EPYC)."]}}